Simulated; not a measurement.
{"formula": "CaCuScSeS2", "space_group": "Cmcm", "property": "orbital make-up of the electronic states", "method": {"name": "r²SCAN, with Löwdin's projections of the states", "program": "our DFT code", "known_error": "In our tests on 61 crystals, our DFT code and VASP agreed within 0.05 eV on a centre and 1 point on a share nine times in ten, but another choice of orbitals often changes a share by 10 to 60% of itself, and typically moves a centre by 0.1 eV, or by 0.3 for an early metal's d and 0.7 for a metal's p."}, "notes": ["Our DFT code projects the states on free atoms' orbitals, made orthogonal by Löwdin's method, and our own script averages over energy, so counts and shares are approximate.", "A shell's centre is the mean energy of the middle 80% of its filled states, over all its element's atoms, and its marks are the means around their 10% and 90% points. Its count includes its share of the bonds, so a formally empty shell has one too.", "Energies are from the valence-band top, and states are counted down to −12 eV, or −17 for Sc 3d, Se 4p and S 3p. A shell may have gaps between its marks, so its centre is a mean and needn't be a level. Weight in a distant band can pull a mark far out, and the centre too.", "The shares of the highest filled and the lowest empty state are means over any states that are degenerate with them. Those within 0.3 eV can differ, since a flatter band nearby can outweigh that state.", "The rest of the states lies in shells that aren't named, such as most elements' outer s, or in no orbital, as between the atoms. Most metals' empty p shells aren't projected on, so their neighbours' counts and shares take in part of that weight.", "The empty d shell of Ca is projected on for the shares, and not for the counts.", "The d shells of Ca and Sc are wide enough to take in part of the neighbours' states, so their weight in the filled states can be too high.", "These states are calculated without spin–orbit coupling, which would split Se 4p.", "The remaining notes are on the crystal's structure and ground state.", "r²SCAN puts Cu's and Ag's filled d levels too high, so such a compound's gap is typically 0.6 to 1.1 eV too narrow, and can close."], "values": {"filled_shells": {"Cu 3d": {"electrons_per_atom": 9.7, "centre_eV": -2.38, "lower_mark_eV": -4.0, "upper_mark_eV": -0.9}, "Sc 3d": {"electrons_per_atom": 1.7, "centre_eV": null, "lower_mark_eV": null, "upper_mark_eV": -1.1}, "Se 4p": {"electrons_per_atom": 5.0, "centre_eV": -3.29, "lower_mark_eV": -5.1, "upper_mark_eV": -0.8}, "S 3p": {"electrons_per_atom": 5.0, "centre_eV": -3.28, "lower_mark_eV": -4.9, "upper_mark_eV": -1.2}}, "shares_within_0.3_eV_of_the_valence_band_top_percent": {"Se 4p": 36, "Cu 3d": 32, "S 3p": 25, "Ca 3d": 3, "Sc 3d": 3, "the rest": 2}, "shares_within_0.3_eV_of_the_conduction_band_bottom_percent": {"Sc 3d": 69, "Ca 3d": 15, "S 3p": 5, "Cu 3d": 3, "Se 4p": 1, "the rest": 7}, "shares_of_the_highest_filled_state_percent": {"Se 4p": 45, "Cu 3d": 29, "S 3p": 22, "Ca 3d": 3, "the rest": 1}, "shares_of_the_lowest_empty_state_percent": {"Sc 3d": 64, "Ca 3d": 18, "Cu 3d": 5, "S 3p": 3, "Se 4p": 2, "the rest": 8}}, "structure": {"cell": {"a": 3.777, "b": 12.76, "c": 10.043}, "sites": [["Ca", "4c", 0, 0.2313, 0.25], ["Cu", "4c", 0, 0.5256, 0.25], ["Sc", "4a", 0, 0, 0], ["Se", "4c", 0, 0.9073, 0.25], ["S", "8f", 0, 0.3691, 0.5677]], "relaxed_in": "r²SCAN", "starting_structure": "a calculated one from the Open Quantum Materials Database"}, "ground_state": {"method": "r²SCAN", "program": "our DFT code", "energy_above_hull_meV_per_atom": 33, "magnetic_order": "none"}, "notes_on_the_results": {"notes": ["Part of Sc 3d lies far down, among the s bands, which pull its lower mark down to −9.3 eV, and can pull its centre too, which comes out at −3.24 eV, so neither is given as a value."]}, "run_times": {"this_property": ["Our DFT code, r²SCAN single point with density of states, 2 runs (12 atoms, 147 k-points, 1,350-point k-mesh for the density of states): 28 to 31 s each on 16 vCPUs (AMD EPYC).", "Of these, the runs added for the analysis of the shells (methods run: r²SCAN) used 7.5 vCPU-minutes.", "Of these, the runs added for the analysis of the band edges (methods run: r²SCAN) used 8.3 vCPU-minutes.", "A calculation may also rest on runs that weren't added for it."]}}